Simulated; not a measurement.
{"formula": "Pr4O4(PO4)Cl", "space_group": "Pmn2_1", "property": "band gap", "method": {"name": "HSE06, without phonons or spin–orbit coupling", "program": "our DFT code"}, "notes": ["HSE06's band edges were sought on its k-mesh, at points where the ground state's bands lie at or near their edges, and where its own levels pointed to a narrower gap. So a place that symmetry doesn't fix is usually taken from those bands, and is only rough.", "Real 4f levels can lie within the gap, and absorb light below it.", "Coordinates of k are in the reciprocal axes of the conventional cell.", "The remaining notes are on the crystal's structure and ground state.", "Pr is calculated as trivalent, with its 4f electrons held in the core, so their moment and levels are left out. Its PAW file is pslibrary's, regenerated with an added f projector that was set by agreement with VASP.", "Pr's filled 4f level can really lie above the anions' bands, and narrow the gap greatly. Pr₂O₃'s measured optical gap is 3.9 eV (quoted by Boust et al., arXiv:2110.00400), while in our test HSE06 gave 5.3 with Pr's 4f shell frozen."], "caution": "The crystal's structure or ground state is in some doubt; see the notes after the results.", "structure": {"cell": {"a": 13.161, "b": 5.824, "c": 5.885}, "sites": [["Pr", "4b", 0.1599, 0.0116, 0], ["Pr", "4b", 0.1668, 0.4927, 0.4717], ["P", "2a", 0, 0.5271, 0.9393], ["O", "2a", 0, 0.4392, 0.69], ["O", "2a", 0, 0.7919, 0.9326], ["O", "4b", 0.0944, 0.4359, 0.064], ["O", "4b", 0.2335, 0.7548, 0.7406], ["O", "4b", 0.2531, 0.7589, 0.2329], ["Cl", "2a", 0, -0.0221, 0.4057]], "relaxed_in": "r²SCAN", "starting_structure": "a calculated one from the Materials Project"}, "values": {"band_gap_eV": 6.03, "gap_type": "indirect", "valence_top_at": "near k = (0.33, 0.5, 0)", "conduction_bottom_at": "Γ", "least_direct_gap_eV": 6.14, "least_direct_gap_at": "Γ"}, "ground_state": {"method": "r²SCAN", "program": "our DFT code", "energy_above_hull_meV_per_atom": 2, "band_gap_eV": 5.13, "magnetic_order_without_4f_moments": "none"}, "notes_on_the_results": {"notes": ["The remaining notes are on the crystal's structure and ground state.", "The crystal's relaxation moved far from the starting structure."], "on_the_method": {"known_error": "In our tests on 19 crystals other than halides to which it gave over 6 eV, HSE06 missed the measured gap, mostly an edge of absorption, by 0.65 eV on average, and was usually too narrow."}}, "run_times": {"this_property": ["Our DFT code, HSE06 single point with band energies (28 atoms, 18 k-points, bands at 8 k-points): 8.1 min on 16 vCPUs (AMD EPYC)."]}}